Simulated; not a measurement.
{"formula": "RaAl2O4", "space_group": "P6_322", "property": "relaxed structure and formation energy", "method": {"name": "r²SCAN", "program": "dft", "known_error": "On oxides and halides in our tests, it missed measured formation enthalpies by 0.07 eV per atom and volumes by 1% on average."}, "notes": ["The values with spin–orbit coupling rest on a further run, with no atom moved. All the others leave it out.", "The hull is built from a list of measured and predicted phases of these elements, in the same method. Most of those were relaxed by a learned potential and then loosely by DFT, which in a few left the potential's cell as it was.", "A label such as O1 counts that element's sites, in the structure's order.", "The formation energy is relative to bcc Ra, fcc Al and O₂ molecules.", "Nearly all the compounds of Ra from which the hull is built are copies of like elements' compounds, so a missing competing phase is likelier than usual.", "Radium has no stable isotope, so this crystal is radioactive.", "The gap in r²SCAN is typically 20 to 30% too narrow, by our tests."], "values": {"formation_energy_eV_per_atom": -3.29, "energy_above_hull_meV_per_atom": 0, "cohesive_energy_eV_per_atom": 6.15, "band_gap_eV": 4.31, "gap_is_direct": false, "least_direct_gap_eV": 4.45, "density_g_per_cm3": 5.28, "volume_Å3_per_atom": 15.45, "magnetic_order": "none", "formation_energy_with_spin_orbit_eV_per_atom": -3.289, "band_gap_with_spin_orbit_eV": 4.31, "least_direct_gap_with_spin_orbit_eV": 4.44, "dimensions_of_bonding": 3, "is_polar": false, "nearest_neighbours_Å": {"Al–O": 1.75, "Ra–O": 2.96}, "neighbours": {"Ra": "9 O (6 at 2.96 and 3 at 3.04 Å)", "Al": "4 O at 1.75 Å [AlO₄ tetrahedron, angles 106 to 112°]", "O1": "2 Al at 1.75 Å (180° apart) and 3 Ra at 3.04 Å", "O2": "2 Al at 1.75 Å (132° apart) and 2 Ra at 2.96 Å"}, "shortest_distances_of_other_pairs_Å": {"Al–Al": 3.2, "Ra–Al": 3.51}, "lowest_mixture_of_other_formulas": [{"formula": "Ra4Al6O13", "space_group": "I-43m", "share_of_atoms": 0.657, "formation_energy_eV_per_atom": -3.208, "structure_is_by_analogy": true}, {"formula": "RaAl4O7", "space_group": "Pnma", "share_of_atoms": 0.343, "formation_energy_eV_per_atom": -3.288, "structure_is_by_analogy": true}], "energy_above_that_mixture_meV_per_atom": -54}, "structure": {"cell": {"a": 5.274, "c": 8.982}, "sites": [["Ra", "2b", 0, 0, 0.25], ["Al", "4f", "1/3", "2/3", 0.055], ["O", "2c", "1/3", "2/3", 0.25], ["O", "6g", 0.3643, 0, 0]], "relaxed_in": "r²SCAN", "before_relaxation": {"source": "a guess, made by putting other elements into another crystal's structure, with its cell estimated from like compounds, by learned potentials and a fit to DFT's volumes", "space_group": "P2_1", "cell": {"a": 5.348, "b": 9.263, "c": 8.997, "beta": 90.72}, "sites": [["Ra", "2a", 0.2415, 0, 0.0037], ["Ra", "2a", 0.2562, 0, 0.5022], ["Al", "2a", 0.2408, 0.6673, 0.3067], ["Al", "2a", 0.2437, 0.6663, 0.6965], ["Al", "2a", 0.2571, 0.3333, 0.1972], ["Al", "2a", 0.2591, 0.3328, 0.8077], ["O", "2a", 0.0628, 0.8099, 0.7646], ["O", "2a", 0.0645, 0.1858, 0.7639], ["O", "2a", 0.1261, 0.4982, 0.7537], ["O", "2a", 0.2141, 0.67, 0.5015], ["O", "2a", 0.2856, 0.3344, 0.0026], ["O", "2a", 0.3734, 0.5007, 0.258], ["O", "2a", 0.4355, 0.186, 0.2621], ["O", "2a", 0.437, 0.812, 0.2605]]}}, "notes_on_the_results": {"notes": ["DFT reaches this structure both by itself and after a learned potential has taken the relaxation's first steps. No distortion of lower symmetry was looked for, except any that an order of spins or orbitals brings, so the crystal may be unstable against one.", "The crystal's relaxation began in space group P2_1 with 28 atoms in the primitive cell, and ended within 0.03 Å of the higher symmetry of space group P6_322.", "Through its 9 O, Ra shares faces with 2 Ra, edges with 6 Al, and corners with 6 Ra and 6 Al. Through its 4 O, Al shares edges with 3 Ra, and corners with 3 Ra and 4 Al (Al–O–Al 132 to 180°).", "Another structure of this formula, one built by analogy with a form of SrAl₂O₄, in space group P2_12_12_1, is level with the crystal, and has nearly the same volume.", "The relaxed crystal is itself among the listed phases, one built by analogy with a form of BaAl₂O₄.", "No moments survive from a start with parallel spins.", "The band gap is indirect, from K to Γ. The least direct gap lies at a point near k = (0, 0, 0.07). Here k is in the reciprocal axes of the conventional cell."]}, "run_times": {"relaxation_and_ground_state": ["The learned potential PET-MAD, first guess at the structure, which DFT may not use (28 atoms): 19 s on 4 vCPUs (Intel Xeon).", "r²SCAN single point, 2 runs (28 atoms, 24 k-points, spin-polarised): 18 to 25 s each on 16 vCPUs.", "r²SCAN single point, 3 runs (14 atoms): from 13 s (48 k-points) to 39 s (75 k-points, spin-polarised) on 4 vCPUs (Intel Xeon), summing to 74 s.", "r²SCAN relaxation, 3 runs (28 atoms): from 32 s (90 k-points, 2 steps) to 1.9 min (24 k-points, 13 steps) on 16 vCPUs, summing to 3.2 min.", "r²SCAN relaxation (14 atoms, 75 k-points, 2 steps): 23 s on 4 vCPUs (Intel Xeon).", "r²SCAN single point with band energies, 3 runs (14 atoms, 75 k-points): from 15 s (bands at 6 k-points) to 35 s (bands at 49 k-points) on 4 vCPUs (Intel Xeon), summing to 70 s.", "r²SCAN+SOC single point with band energies (14 atoms, 48 k-points, bands at 10 k-points): 21 s on 16 vCPUs (Intel Xeon).", "Together these used 81 vCPU-minutes."]}}